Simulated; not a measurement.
{"formula": "MgAg2Zn2", "space_group": "P4/mbm", "property": "electric field gradients and quadrupole couplings", "method": {"name": "r²SCAN", "program": "dft", "known_error": "In our tests on 74 crystals, 83 quadrupole couplings of various elements lay typically 10% from the measured ones, and within 25% four times in five, though small ones can be far off."}, "notes": ["The gradients are for atoms at rest. Vzz is the tensor's principal value of largest size. A coupling is the size of eQVzz/h, for the isotope's tabulated quadrupole moment Q (Stone, IAEA, INDC(NDS)-0833, 2021)."], "caution": "Some of these results are doubtful; see the notes after them.", "structure": {"cell": {"a": 7.366, "c": 3.073}, "sites": [["Mg", "2a", 0, 0, 0], ["Ag", "4h", 0.1746, 0.6746, 0.5], ["Zn", "4g", 0.3766, 0.8766, 0]], "relaxed_in": "r²SCAN", "starting_structure": "a calculated one from the Alexandria database"}, "values": {"sites": {"Mg": {"Vzz_1e21_V_per_m2": 0.3, "asymmetry": 0.0, "isotope": "25Mg", "quadrupole_coupling_size_MHz": 1.43, "highest_NQR_line_MHz": 0.429}, "Ag": {"Vzz_1e21_V_per_m2": -4.05, "asymmetry": 0.96}, "Zn": {"Vzz_1e21_V_per_m2": -2.82, "asymmetry": 0.39, "Vzz_axis": "at right angles to c (towards a neighbouring Zn)", "isotope": "67Zn", "quadrupole_coupling_size_MHz": 8.33, "highest_NQR_line_MHz": 2.43}}}, "ground_state": {"method": "r²SCAN", "program": "dft", "energy_above_hull_meV_per_atom": 47, "magnetic_order": "none"}, "notes_on_the_results": {"notes": ["At Mg and Ag, a coarser mesh of k-points may change the gradient by up to a quarter, or by 0.04 × 10²¹ V/m² where it is small.", "Where the asymmetry is near 1, Vzz's sign and axis say little."]}, "run_times": {"this_property": ["r²SCAN single point with electric field gradients (10 atoms, 2,304 k-points): 24 s on 16 vCPUs (Intel Xeon).", "r²SCAN single point with electric field gradients (10 atoms, 1,100 k-points): 16 s on 4 vCPUs (AMD EPYC).", "Together these used 7.5 vCPU-minutes."]}}